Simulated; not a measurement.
{"formula": "Sr2NiWO6", "space_group": "I4/m", "property": "a calculation that gave no result", "of": {"calculation": "the vibrations' shifts with pressure"}, "method": {"name": "the vibrations' shifts with pressure, for the crystal as relaxed in r²SCAN+U (U = 2.4 eV on Ni and 3 eV on W)", "program": "dft"}, "notes": ["The remaining notes are on the crystal's structure and ground state.", "In our tests on oxides of divalent Mn or Ni, the gap in r²SCAN with a U was mostly too narrow, by up to 1.8 eV.", "r²SCAN+U can choose the wrong magnetic order, or give one to a crystal that really has none."], "caution": "Some of these results are doubtful; see the notes after them.", "structure": {"cell": {"a": 5.555, "c": 7.967}, "sites": [["Sr", "4d", 0, 0.5, 0.25], ["Ni", "2a", 0, 0, 0], ["W", "2b", 0, 0, 0.5], ["O", "4e", 0, 0, 0.2591], ["O", "8h", 0.2221, 0.2961, 0]], "relaxed_in": "r²SCAN+U (U = 2.4 eV on Ni and 3 eV on W)", "starting_structure": "a measured one from the Crystallography Open Database"}, "ground_state": {"method": "r²SCAN+U", "program": "dft", "energy_above_hull_meV_per_atom": 0, "magnetic_order": "antiferromagnetic"}, "notes_on_the_results": {"notes": ["No shifts with pressure are given, since the cell's shape doesn't follow smoothly."]}, "run_times": {"this_calculation": ["r²SCAN+U relaxation in a fixed cell, 11 runs (20 atoms, 168 k-points, spin-polarised): from 45 s (3 steps) to 2.4 min (10 steps) on 16 vCPUs (AMD EPYC), summing to 16 min."]}}